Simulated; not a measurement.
{"formula": "Ag2PbMgCl6", "space_group": "R3", "property": "refractive index and optical absorption", "method": {"name": "r²SCAN with spin–orbit coupling, by independent particles, with the shift that would give HSE06's gap without the coupling, and without excitons, local fields or phonons", "program": "dft", "known_error": "In our tests it missed 15 measured gaps of compounds of Tl, Pb or Bi by 0.4 eV on average, mostly too low, and eight refractive indices were 4% too high."}, "notes": ["Each transition is smeared by 0.1 eV, which limits how well an onset is placed.", "In our tests on five halides of Tl or Pb, HSE06's gap with the coupling was 0.4 to 1.0 eV narrower than the measured one.", "The remaining notes are on the crystal's structure and ground state.", "r²SCAN+rVV10 puts Cu's and Ag's filled d levels too high, so such a compound's gap is typically 1 to 2 eV too narrow, and can close.", "With spin–orbit coupling a gap in r²SCAN+rVV10 is usually too narrow, so it needn't be nearer the real one than the gap without."], "values": {"refractive_index_at_long_wavelengths": 1.94, "electronic_permittivity": 3.76, "refractive_index_at_589_nm": 1.99, "refractive_index_at_589_nm_by_polarisation": {"across c": 2.0, "along c": 1.97}, "birefringence_at_long_wavelengths": 0.029, "birefringence_at_589_nm": 0.033, "abbe_number": 24, "onset_of_direct_absorption_at_1_per_μm_eV": 3.98, "onset_above_band_gap_eV": 0.11, "onset_of_direct_absorption_at_10_per_μm_eV": 4.37, "direct_absorption_at_589_nm_per_μm": 0, "efficiency_of_an_ideal_solar_cell_0.5_μm_thick_by_direct_absorption_percent": 0.0}, "structure": {"cell": {"a": 6.81, "c": 18.288}, "sites": [["Ag", "3a", 0, 0, 0], ["Ag", "3a", 0, 0, 0.4833], ["Pb", "3a", 0, 0, 0.1943], ["Mg", "3a", 0, 0, 0.6866], ["Cl", "9b", 0.013, 0.7155, 0.6011], ["Cl", "9b", 0.0162, 0.3636, 0.4261]], "relaxed_in": "r²SCAN+rVV10", "starting_structure": "a calculated one from the Alexandria database"}, "ground_state": {"method": "r²SCAN+rVV10", "program": "dft", "energy_above_hull_meV_per_atom": 50, "magnetic_order": "none"}, "notes_on_the_results": {"notes": ["Every transition is moved up by 0.97 eV, which without the coupling would make the least direct gap 4.53 eV, as in HSE06. The coupling narrows r²SCAN's least direct gap by 0.55 eV, to 3.01 eV, which the shift makes 3.98 eV. It narrows r²SCAN's band gap by 0.54 eV, and the same change turns the 4.41 eV in HSE06 into 3.87 eV.", "All polarisations reach 1 per μm together, at 3.98 eV.", "Up to 11 eV, the mean ε₂, smoothed by 0.1 eV, has peaks of 2.0 at 5.1 eV, 3.6 at 6.3 eV and 4.1 at 8.4 eV.", "Without the coupling, by the same functional and shift, absorption would reach 1 per μm at 4.63 eV, which is 0.22 eV above its band gap of 4.41 eV; the spread between polarisations would be 0.31 eV; the index at 589 nm would be 1.96; the Abbe number would be 29.0; a film's efficiency would be 0.0%."]}, "run_times": {"this_property": ["r²SCAN single point, 2 runs (10 atoms): 7 s (50 k-points) and 27 s (196 k-points) on 4 vCPUs (Intel Xeon).", "r²SCAN single point with band energies, 3 runs (10 atoms, 50 k-points): from 8 s (bands at 7 k-points) to 22 s (bands at 42 k-points) on 4 vCPUs (Intel Xeon), summing to 42 s.", "HSE06 single point with band energies (10 atoms, 25 k-points, bands at 4 k-points): 10 s on 16 vCPUs (AMD EPYC).", "r²SCAN+SOC single point with band energies (10 atoms, 50 k-points, with a search for the band edges over many further k-points): 9 s on 16 vCPUs (Intel Xeon).", "r²SCAN+SOC single point with independent-particle optics (10 atoms, 98 k-points, 2,646-point k-mesh for the optics, 196 bands): 9.8 min on 16 vCPUs (Intel Xeon).", "r²SCAN single point with independent-particle optics (10 atoms, 98 k-points, 2,646-point k-mesh for the optics, 98 bands): 42 s on 16 vCPUs (AMD EPYC).", "r²SCAN single point with independent-particle optics (10 atoms, 4×4×4 k-mesh, 98 bands, k·p interpolation between the k-points): 28 s on 4 vCPUs (Intel Xeon).", "Together these used 3.0 vCPU-hours."]}}